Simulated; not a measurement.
{"formula": "Gd3WO6(BO3)", "space_group": "P6_3", "property": "effective masses", "method": {"name": "r²SCAN without spin–orbit coupling or phonons, as the bare bands' conductivity masses, averaged over each edge's carriers at 300 K", "program": "The DFT code and BoltzTraP2 26.3.1", "known_error": "We have no test on magnets or on bands as narrow as its electrons' and holes', whose masses depend strongly on the functional, and whose real carriers often hop as small polarons."}, "notes": ["A carrier's mass is the harmonic mean over directions.", "The distance to the next band is the least at one k-point, among the states within 0.1 eV of the edge.", "The masses are averaged over magnetic domains.", "A density-of-states mass is that of one band with both spins which would hold as many carriers.", "Spin–orbit coupling on its heavy atoms can change the masses markedly.", "The moments are held in their order, which a real crystal may have lost at 300 K. Another order, even of nearly the same energy, can halve or double a heavy mass.", "The remaining notes are on the crystal's structure and ground state.", "In a wide-gap oxide of Ti, V, Nb, Ta, Mo or W, the gap in r²SCAN is typically 0 to 15% below the measured edge of absorption, by our tests.", "r²SCAN can choose the wrong magnetic order, or give one to a crystal that really has none."], "caution": "The crystal's structure or ground state is in some doubt; see the notes after the results.", "values": {"electron_mass_mₑ": 3.0, "electron_masses_by_direction_mₑ": {"in the ab plane": 4.4, "along c": 1.9}, "electron_density_of_states_mass_mₑ": 2.5, "effective_density_of_conduction_states_at_300_K_per_cm3": 9.7e+19, "conduction_bottom_at": "Γ", "distance_to_the_next_conduction_band_of_its_spin_eV": 0.18, "distance_to_the_conduction_bottom_of_the_other_spin_eV": 0.02, "hole_mass_mₑ": 3.9, "hole_masses_by_direction_mₑ": {"in the ab plane": 9.0, "along c": 1.8}, "hole_density_of_states_mass_mₑ": 3.0, "effective_density_of_valence_states_at_300_K_per_cm3": 1.3e+20, "valence_top_at": "M", "distance_to_the_next_valence_band_of_its_spin_eV": 0.0, "distance_to_the_valence_top_of_the_other_spin_eV": 0.06}, "structure": {"cell": {"a": 8.555, "c": 5.414}, "sites": [["Gd", "6c", 0.083, 0.3583, 0], ["W", "2b", "1/3", "2/3", 0.4585], ["B", "2a", 0, 0, 0.3376], ["O", "6c", 0.0507, 0.1793, 0.3465], ["O", "6c", 0.1353, 0.619, 0.2282], ["O", "6c", 0.1988, 0.7312, 0.6648]], "relaxed_in": "r²SCAN", "starting_structure": "a calculated one from the Materials Project"}, "ground_state": {"method": "r²SCAN", "program": "dft", "energy_above_hull_meV_per_atom": 0, "magnetic_order": "ferrimagnetic", "kind_of_order_is_decided_in_this_method": false}, "notes_on_the_results": {"notes": ["The remaining notes are on the crystal's structure and ground state.", "The magnetic order is undecided, since the lowest states are too close to rank with confidence.", "The gap depends on the order: in r²SCAN and on the same k-points, another state, with opposed spins and no net moment, has a gap that is 0.07 eV wider."]}, "run_times": {"this_property": ["r²SCAN single point with band energies, 7 runs (28 atoms, 252 k-points, spin-polarised): from 2.9 min (bands at 65 k-points) to 3.8 min (bands at 160 k-points) on 16 vCPUs (AMD EPYC), summing to 24 min.", "BoltzTraP2, band interpolation and Boltzmann transport (28 atoms, 19 bands, 375 irreducible k-points): 9 s on 4 vCPUs (AMD EPYC).", "Together these used 6.4 vCPU-hours."]}}